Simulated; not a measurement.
{"formula": "KGdTe4", "space_group": "P4/nbm", "property": "magnetic ordering temperature, exchange couplings and magnons", "method": {"name": "r²SCAN+rVV10 fit to collinear orders' energies, with a classical Monte Carlo", "program": "The DFT code and UppASD 6.0.2", "known_error": "Our tests had too few crystals with such spins to give its error."}, "notes": ["The couplings are from the energies of collinear orders, with the relaxed crystal held. 11 runs were made, in cells of up to 24 atoms. The k-meshes have 27 to 54 points.", "The Curie–Weiss temperature is much rougher than an ordering temperature, and can have the wrong sign where couplings compete.", "A coupling's neighbours are the number of such pairs that an atom of its first site has, on average.", "With the same couplings, quantum spins S would have mean-field and Curie–Weiss temperatures (S + 1)/S times as large as these classical ones.", "The model leaves out the spins' dipolar energy, which matters where they order at a few kelvin.", "The values leave out spin–orbit coupling.", "The remaining notes are on the crystal's structure and ground state.", "r²SCAN+rVV10 can choose the wrong magnetic order, or give one to a crystal that really has none."], "caution": "Some of these results are doubtful; see the notes after them.", "structure": {"origin_choice": 2, "cell": {"a": 6.85, "c": 8.642}, "sites": [["K", "2a", 0.25, 0.25, 0], ["Gd", "2b", 0.25, 0.25, 0.5], ["Te", "8m", 0.1056, 0.8944, 0.7147]], "relaxed_in": "r²SCAN+rVV10", "starting_structure": "a measured one from the Crystallography Open Database"}, "values": {"neel_temperature_K": 2.9, "mean_field_temperature_K": 7.5, "curie_weiss_temperature_K": -16, "model_keeps_the_order": true, "magnon_bandwidth_meV": 0.86, "fastest_magnon_speed_km_per_s": 0.63, "mean_spins_with_what_they_induce_μB": {"Gd": 7.0}, "chief_couplings": [{"pair": "Gd–Gd", "distance_Å": 4.84, "neighbours": 4, "spins": "half opposed", "J_meV": -0.54}, {"pair": "Gd–Gd", "distance_Å": 6.85, "neighbours": 4, "spins": "opposed", "J_meV": -0.49}]}, "ground_state": {"method": "r²SCAN+rVV10", "program": "dft", "energy_above_hull_meV_per_atom": 0, "magnetic_order": "antiferromagnetic"}, "notes_on_the_results": {"notes": ["They are fitted to E = −Σ J e·e over pairs of unit vectors, so a positive J favours parallel spins. There are 3 couplings, out to 8.6 Å, which take in those of longer bonds. Of the couplings, 1 is too small to tell from none, and taken as none. The fit misses the energies by 0.04 meV per spin, where those energies span 3.1 meV per spin. So large a misfit could hide weak couplings that matter, so the results are rough.", "All of one atom's couplings add up to: Gd +1.95 meV. In such a sum each counts as positive where it favours this order. In the model, parallel spins lie 3.0 meV per spin above this order, with the structure held.", "In the model this order is stable against every small turn, so no spiral, canting or other order lies lower.", "In one direction its order has next to no stiffness, since its layers or chains are hardly coupled or since couplings cancel, and a lone layer or chain of such spins never quite orders. So the Monte Carlo's figure is only an estimate: the temperature at which the order spreads across the finite sample that was simulated, or across one of its layers. Whether and where the real crystal orders would depend on its anisotropy and on quantum fluctuations, which are left out. Couplings that oppose this order cancel 36% of those that favour it. The Monte Carlo's figure is sensitive to errors in that share.", "The magnons are from linear spin-wave theory without anisotropy. The lowest branch's long waves travel at up to 0.34 km/s. Another branch, with little or no gap, reaches 0.63 km/s, by the same theory in our own scripts. The second is taken as the magnons' speed.", "The remaining notes are on the crystal's structure and ground state.", "In r²SCAN+rVV10, a gap as narrow as this crystal's is often half the real one, or less."]}, "run_times": {"this_property": ["r²SCAN+rVV10 single point, 9 runs (24 atoms, spin-polarised): from 14 s (32 k-points) to 29 s (36 k-points) on 16 vCPUs (AMD EPYC), summing to 2.8 min.", "r²SCAN+rVV10 single point, 2 runs (12 atoms, 54 k-points, spin-polarised): 27 to 39 s each on 4 vCPUs (AMD EPYC).", "UppASD, classical Heisenberg Monte Carlo temperature scan with the model's ground state and spin waves (4 spins and 16 couplings per cell, supercells of some thousands of spins): 32 s on 16 vCPUs (AMD EPYC).", "Together these used 57 vCPU-minutes."]}}